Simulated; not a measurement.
{"formula": "PaCBr", "space_group": "C2/m", "property": "relaxed structure and formation energy", "method": {"name": "r²SCAN+rVV10", "program": "dft", "known_error": "On compounds of Pa to Cm in our tests, with or without rVV10, it missed over 50 measured formation enthalpies by 0.07 to 0.08 eV per atom and 147 volumes by 2.2% on average. Its competing phases and elements may have used any of our builds. Put on one zero, their energies agreed within 0.13 meV per atom in nine of ten, but about one magnetic run in fifty ended in another state."}, "notes": ["The values with spin–orbit coupling rest on a further run, with no atom moved and the spins started along c. All the others leave it out. With Pa to Cm we haven't tested the coupling's effect on the formation energy against measurement, and it can differ much between functionals and between programs.", "The hull is built from a list of measured and predicted phases of these elements, in the same method. Most of those were relaxed by a learned potential and then loosely by DFT, which in a few left the potential's cell as it was.", "In our tests the cohesive energies of Th to Cm missed by up to 1 eV per atom.", "Our list of phases has no other structure of this formula, so none was compared.", "Few compounds of Pa have been made, so a missing competing phase is likelier than usual.", "A partly filled 5f shell has several states in r²SCAN, and a calculation can end in one that is up to 0.1 eV per atom above the lowest, with another gap and another ranking of the magnetic orders. In our tests, r²SCAN's volumes for metals with moments on uranium, plutonium or americium ran from 6% too small to 15% too large.", "Protactinium has no stable isotope, so this crystal is radioactive.", "Without a U, r²SCAN+rVV10 can turn an insulating oxide or halide with moments into a metal."], "caution": "Some of these results are doubtful; see the notes after them.", "values": {"formation_energy_eV_per_atom": -1.123, "energy_above_hull_meV_per_atom": 0, "cohesive_energy_eV_per_atom": 6.47, "band_gap_eV": 0.0, "states_at_fermi_level_per_eV_per_atom": null, "unenhanced_sommerfeld_coefficient_mJ_per_K2_per_mol_of_atoms": null, "density_g_per_cm3": 8.27, "volume_Å3_per_atom": 21.61, "magnetic_order": "antiferromagnetic", "kind_of_order_is_decided_in_this_method": true, "net_moment_μB_per_formula_unit": 0.0, "formation_energy_with_spin_orbit_eV_per_atom": -1.129, "band_gap_with_spin_orbit_eV": 0.0, "states_at_fermi_level_with_spin_orbit_per_eV_per_atom": null, "dimensions_of_bonding": 2, "is_polar": false, "nearest_neighbours_Å": {"C–C": 1.43, "Pa–C": 2.28, "Pa–Br": 2.97}, "neighbours": {"Pa": "5 C (1 at 2.28, 2 at 2.56 and 2 at 2.57 Å) and 3 Br (2 at 2.97 and 1 at 3.14 Å)", "C": "1 C at 1.43 Å and 5 Pa (1 at 2.28, 2 at 2.56 and 2 at 2.57 Å)", "Br": "3 Pa (2 at 2.97 and 1 at 3.14 Å)"}, "shortest_distances_of_other_pairs_Å": {"Pa–Pa": 3.34}, "lowest_mixture_of_other_formulas": [{"formula": "PaBr4", "space_group": "I4_1/a", "share_of_atoms": 0.417, "formation_energy_eV_per_atom": -1.688, "structure_is_by_analogy": true}, {"formula": "PaC", "space_group": "Fm-3m", "share_of_atoms": 0.333, "formation_energy_eV_per_atom": -0.58, "structure_is_from": "the Materials Project"}, {"formula": "PaC2", "space_group": "C2/c", "share_of_atoms": 0.25, "formation_energy_eV_per_atom": -0.402, "structure_is_by_analogy": true}], "energy_above_that_mixture_meV_per_atom": -126}, "structure": {"cell": {"a": 7.278, "b": 3.628, "c": 9.844, "beta": 93.81}, "sites": [["Pa", "4i", 0.1474, 0, 0.1373], ["C", "4i", 0.4239, 0, 0.0421], ["Br", "4i", 0.1659, 0, 0.6588]], "relaxed_in": "r²SCAN+rVV10", "before_relaxation": {"source": "a calculated one from the Alexandria database", "space_group": "C2/m", "cell": {"a": 7.253, "b": 3.702, "c": 10.683, "beta": 93.54}, "sites": [["Pa", "4i", 0.1427, 0, 0.1235], ["C", "4i", 0.4227, 0, 0.0383], ["Br", "4i", 0.1761, 0, 0.6886]]}}, "notes_on_the_results": {"notes": ["DFT reaches this structure both by itself and after a learned potential has taken the relaxation's first steps. No distortion of lower symmetry was looked for, except any that an order of spins or orbitals brings, so the crystal may be unstable against one.", "Through its 5 C and 3 Br, Pa shares faces with 3 Pa, and edges with 8 Pa.", "The strongest bonds, judged by their lengths, form layers, and the shortest contact between those is Br–Br at 3.82 Å.", "The formation energy is relative to tetragonal Pa, graphite and solid Br₂.", "The PaBr₄ in the mixture lies 4 meV per atom below a measured form, which is in space group I4_1/amd (COD 1527192).", "The moments on protactinium are the spins alone, without the orbital moment, which opposes the spin and is usually as large or larger. The real moments on protactinium, and their order, may be quite different, and in many such metals they vanish.", "DFT often gives a metal weak moments that the real one lacks, so this one's may not be real.", "Against the structure on which the magnetic orders were first compared, the lowest one's relaxation strains the crystal by up to 1.6%.", "It has no gap, as the valence and conduction bands overlap, by at least 0.03 eV. DFT can miss strong correlation in the 5f bands of protactinium, so the real states at the Fermi level may be quite different.", "With spin–orbit coupling it has no gap, as the valence and conduction bands overlap by at least 0.14 eV. Without it there is none, as they overlap by at least 0.03 eV. The two overlaps come from different k-points, so a change in them needn't all be the coupling's.", "No value is given for the states at the Fermi level or the Sommerfeld coefficient, since the states vary too steeply with energy there for an average to describe them."]}, "run_times": {"relaxation_and_ground_state": ["The learned potential PET-MAD, first guess at the structure, which DFT may not use (6 atoms): 12 s on 4 vCPUs (AMD EPYC).", "r²SCAN+rVV10 single point, 5 runs (6 atoms): from 13 s (240 k-points, light settings) to 42 s (240 k-points, spin-polarised, light settings) on 4 vCPUs (Intel Xeon), summing to 2.0 min.", "r²SCAN+rVV10 single point, 17 runs (spin-polarised, light settings): from 4 s (6 atoms, 288 k-points) to 43 s (12 atoms, 144 k-points) on 16 vCPUs, summing to 3.7 min.", "r²SCAN+rVV10 relaxation, 8 runs (spin-polarised): from 6 s (6 atoms, 120 k-points, 2 steps) to 89 s (12 atoms, 150 k-points, 8 steps) on 16 vCPUs, summing to 5.7 min.", "r²SCAN+rVV10 single point with band energies, 2 runs (12 atoms, 392 k-points, spin-polarised): 25 s (bands at 26 k-points) and 62 s (bands at 250 k-points) on 16 vCPUs (Intel Xeon).", "r²SCAN+rVV10 single point with density of states (12 atoms, 80 k-points, 640-point k-mesh for the density of states, spin-polarised): 28 s on 16 vCPUs (Intel Xeon).", "r²SCAN+rVV10+SOC single point with density of states (12 atoms, 80 k-points, 640-point k-mesh for the density of states): 2.2 min on 16 vCPUs (Intel Xeon).", "r²SCAN+rVV10+SOC single point with band energies (12 atoms, 80 k-points, bands at 13 k-points): 23 s on 16 vCPUs (AMD EPYC).", "Together these used 3.8 vCPU-hours."]}}